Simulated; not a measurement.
{"formula": "Ba4In2N", "space_group": "I4_1/amd", "property": "magnetic ground state among collinear orders", "method": {"name": "r²SCAN", "program": "dft", "known_error": "On metals with no moment on V to Ni or in an f shell in our tests, it told rightly whether a magnet has a net moment or is an antiferromagnet in 4 of 7, gave moments to 7 of 18 that have no magnetic order, and made weak magnets' moments several times too large. Its competing phases and elements may have used any of our builds. Put on one zero, their energies agreed within 0.13 meV per atom in nine of ten, but about one magnetic run in fifty ended in another state."}, "notes": ["The moments are spins alone, and a site's is that within a sphere whose radius is about 0.4 of its atom's shortest bond."], "caution": "Some of these results are doubtful; see the notes after them.", "values": {"magnetic_order": "ferromagnetic", "kind_of_order_is_decided_in_this_method": false, "net_moment_μB_per_formula_unit": 0.78, "magnetisation_T": 0.037, "site_moments_μB": {"In": 0.1}, "spin_polarisation_at_fermi_level_percent": -66, "list_of_orders": [{"order": "parallel spins", "energy_meV_per_magnetic_atom": 0}, {"order": "no moments", "energy_meV_per_magnetic_atom": 8.3}]}, "structure": {"origin_choice": 2, "cell": {"a": 5.555, "c": 31.435}, "sites": [["Ba", "8e", 0, 0.25, 0.1332], ["Ba", "8e", 0, 0.25, 0.7919], ["In", "8e", 0, 0.25, 0.2838], ["N", "4a", 0, 0.75, 0.125]], "relaxed_in": "r²SCAN", "starting_structure": "a calculated one, made by putting other elements into a structure from the Materials Project or the Crystallography Open Database and relaxing it with the learned potential PET-OMat"}, "ground_state": {"method": "r²SCAN", "program": "dft", "energy_above_hull_meV_per_atom": 21}, "notes_on_the_results": {"notes": ["By their coarse meshes of k-points, the list's energies can be several meV off.", "The polarisation is averaged over about 0.1 eV, and is negative since it favours the minority spin.", "The magnetic order is undecided, since a rougher run with opposed spins, which are slight within the atomic spheres, ended near or below parallel spins and wasn't followed up. The values are for the lowest of the other states. DFT often gives a metal weak moments that the real one lacks, so this one's may not be real.", "No state is clearly lower than this one, of those found from seven collinear starts. The list's distances and energies, per In, are from rougher runs with fewer k-points, on the structure relaxed from parallel spins. With the full k-points, and relaxed only where that promised a gain, the best other state lies 7.7 meV per In higher. Most of the moment lies outside the spheres of the atoms that count as magnetic, so these energies aren't couplings between those atoms' spins. One rougher run, whose opposed spins are slight within the atomic spheres, ended 0.4 meV per In above parallel spins, and isn't counted among the other states. So parallel spins may lead by less or not at all."]}}